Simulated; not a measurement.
{"formula": "Ti4Mo2C3P3", "space_group": "C2/c", "property": "plasma frequency and Fermi velocity", "method": {"name": "r²SCAN", "program": "The DFT code and BoltzTraP2 26.3.1", "known_error": "In our tests on 28 metals, its plasma frequencies missed the measured ones by 13% in the median and were mostly too high, most of all in the magnets Fe and FeSn, at 1.7 and 2.6 times the measured."}, "notes": ["BoltzTraP2 interpolated the bands from 1514 irreducible k-points. The sums over the Fermi surface are at 300 K, without spin–orbit coupling. The plasma frequency is Drude's, unscreened. All electrons are taken to have one mean free path λ, which isn't calculated. Correlations that make electrons heavier are left out."], "structure": {"cell": {"a": 9.578, "b": 5.548, "c": 11.717, "beta": 105.79}, "sites": [["Ti", "8f", 0.1171, 0.0821, 0.102], ["Ti", "8f", 0.2153, 0.0844, 0.398], ["Mo", "8f", 0.0534, 0.415, 0.9052], ["C", "4c", 0.25, 0.25, 0], ["C", "8f", 0.0856, 0.2432, 0.5], ["P", "4e", 0, 0.9149, 0.25], ["P", "8f", 0.1661, 0.4172, 0.2506]], "relaxed_in": "r²SCAN", "starting_structure": "a calculated one from the Open Quantum Materials Database"}, "values": {"plasma_frequency_eV": 2.78, "rms_fermi_velocity_1e5_m_per_s": 3.29, "resistivity_times_mean_free_path_1e-16_ohm_m2": 23.2, "lowest_plasma_frequency_eV": 2.47, "highest_plasma_frequency_eV": 3.0, "resistivity_times_mean_free_path_along_best_axis_1e-16_ohm_m2": 20.6, "resistivity_times_mean_free_path_along_worst_axis_1e-16_ohm_m2": 28.4}, "ground_state": {"method": "r²SCAN", "program": "dft", "energy_above_hull_meV_per_atom": 14, "magnetic_order": "none"}, "notes_on_the_results": {"notes": ["The plasma frequency is 3.00 eV at 7° from a, 2.85 along b and 2.47 at 7° from the normal to the ab plane, with a root mean square of 2.78. On their own k-mesh, these sums have 0.34 states per eV and atom at the Fermi level.", "The resistivity times λ is 20.6 × 10⁻¹⁶ Ω m² at 2° from a, 22.1 along b and 28.4 at 2° from the normal to the ab plane, with a harmonic mean of 23.2."]}, "run_times": {"this_property": ["r²SCAN single point with band energies, 8 runs (24 atoms, 144 k-points): from 14 s (bands at 85 k-points) to 60 s (bands at 757 k-points) on 16 vCPUs (AMD EPYC), summing to 5.6 min.", "BoltzTraP2, band interpolation and Boltzmann transport, 4 runs (24 atoms): from 2 s (8 bands, 85 irreducible k-points) to 9 s (9 bands, 1,514 irreducible k-points) on 4 vCPUs (Intel Xeon), summing to 17 s.", "Together these used 91 vCPU-minutes."]}}